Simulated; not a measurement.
{"formula": "MgS", "space_group": "Fm-3m", "property": "the optical frequencies, with the atoms that move in each", "method": {"name": "lattice dynamics at Γ, starting from the crystal as relaxed in BEEF-vdW", "program": "VASP 6.6.1", "run_in": "BEEF-vdW", "as_run": ["VASP calculated the vibrations at Γ from displacements in BEEF-vdW, for the relaxed crystal."], "in_general": "The harmonic frequencies at the zone centre of the primitive cell are calculated in the ground state's own method and magnetic order, for a metal or an insulator. They leave out the longitudinal shift, anharmonicity and the rest of the zone, so they can't show that a crystal is stable. Against 15 or more crystals' measurements, r²SCAN's and HSE06's highest frequency was typically 2 or 3% off, more if soft. Our DFT code gives the force constants, or VASP the forces on displaced atoms, from which our own scripts take them. The scripts impose the crystal's symmetry and the acoustic sum rule, and find the modes."}, "notes": ["VASP calculated the vibrations at Γ from displacements in BEEF-vdW, for the relaxed crystal."], "values": {"lowest_optical_vibration_at_Γ_in_cm⁻¹": 218, "highest_vibration_at_Γ_without_the_longitudinal_shift_in_cm⁻¹": 218}, "structure": {"cell": {"a": 5.249}, "sites": [["Mg", "4a", 0, 0, 0], ["S", "4b", 0.5, 0.5, 0.5]], "relaxed_in": "BEEF-vdW", "starting_structure": "a measured one from the Crystallography Open Database"}, "notes_on_the_results": {"notes": ["Optical vibrations at Γ in cm⁻¹: 218 (×3). Its kinetic energy is 57% Mg and 43% S. In a polar crystal these are the transverse frequencies.", "Each element's frequency in cm⁻¹, if one of its atoms moved in every primitive cell, all in step, with the other atoms held, as a root mean square over sites and directions: Mg 165 and S 143. That leaves out the forces between an atom and its own copies, the nearest 3.7 Å away, so an atom that moved alone could be far faster. The root mean square of all the frequencies at Γ, with the three acoustic ones as zero, is 154 cm⁻¹."]}, "run_times": {"this_calculation": ["VASP, BEEF-vdW forces in one displaced cell for Γ phonons, 2 runs (2 atoms, 6×6×6 k-mesh): 22 s to 1.8 min each on 16 vCPUs (AMD EPYC)."]}}